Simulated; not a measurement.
{"series": "MoOCl3* + Si* → MoOCl2* + SiCl* on Mo(110)", "what_changes": "the layer that covers the face", "about": "These values are gathered from the members' own records, and the series may have further members that aren't given here. A pair of members is compared in the methods that have both. The methods disagree on it if two put it in opposite orders, each by more than any stated margin, and it's otherwise too close to tell if one is within that margin. Signs are counted likewise. A percentage is null where the mean size is within the margin. Agreement between methods doesn't show that they're right.", "quantities": [{"quantity": "the top above the reactants, in eV", "methods_and_checks": ["Plane-wave PAW DFT. rev-vdW-DF2 made the structures and vibrations, from starts that learned potentials proposed, and r²SCAN+rVV10, optB88-vdW and RPBE are single points on those structures. optB88-vdW is close kin to rev-vdW-DF2, so their agreement shows little. RPBE has no dispersion, so it binds large fragments too weakly, to the slab and to each other. A star marks what is adsorbed. Energies are electronic, with no zero-point energy unless they say so. PET-MAD ran with D3 dispersion. A covered cell keeps its whole layer, and no barrier to getting through that is counted. Against 15 barriers of small molecules on Ru, Rh, Ir and NiAl, derived from measurements (three are those of functionals that match molecular beams, one of them RPBE), the mean absolute error was 0.41 eV (46% of the mean size) in rev-vdW-DF2, 0.50 (55%) in r²SCAN+rVV10, 0.35 (39%) in optB88-vdW and 0.16 (18%) in RPBE. On average rev-vdW-DF2 put the 7 from the gas 0.56 eV (77%) too low, the 5 splittings on the surface 0.29 eV (31%) too low and the 3 recombinations 0.28 eV (22%) too high. In rev-vdW-DF2, 29 differences between them of over 0.2 eV (0.87 on average) were 58% off, and 86% had the right sign. So rev-vdW-DF2 missed our pass mark (0.2 eV and 25%, with differences under 50% off and 85% right in sign). RPBE met it. Trends between faces are barely tested. No measured case had a halogen, a precursor or a large ligand, or was on Mo or a silicide. That check is of clean faces. Among spectators only two values were checked, water's binding among O on Ru and CO's barrier to burning among O on Rh (with 0.44 of a layer, against the measured 0.5), and the mean absolute error was 0.18 eV (20% of the mean size) in rev-vdW-DF2, 0.33 (37%) in r²SCAN+rVV10, 0.18 (21%) in optB88-vdW and 0.27 (30%) in RPBE. These are too few for a pass."], "members": [{"member": "none", "rev-vdW-DF2": 1.26, "r²SCAN+rVV10": 1.36, "optB88-vdW": 1.24, "RPBE": 1.07}, {"member": "Si*, 12 in the cell, or 10.7 a nm²", "note": "Its own record lists doubts.", "rev-vdW-DF2": 0.33, "r²SCAN+rVV10": 0.44, "optB88-vdW": 0.25, "RPBE": 0.0}], "agreement": {"margin": 0.05, "all methods but RPBE": {"on_each_member's_sign": {"agree": 2, "disagree": 0}, "on_each_pair's_order": {"agree": 1, "disagree": 0}}, "all methods": {"on_each_member's_sign": {"agree": 1, "disagree": 0, "too_close_to_tell": 1}, "on_each_pair's_order": {"agree": 1, "disagree": 0}}, "r²SCAN+rVV10 against rev-vdW-DF2": {"on_each_member's_sign": {"agree": 2, "disagree": 0}, "on_each_pair's_order": {"agree": 1, "disagree": 0}, "mean_difference": 0.105, "mean_absolute_difference_as_percent_of_the_mean_size": 13.2, "mean_absolute_difference_in_changes_between_members_as_percent_of_their_mean_size": 1.1}, "optB88-vdW against rev-vdW-DF2": {"on_each_member's_sign": {"agree": 2, "disagree": 0}, "on_each_pair's_order": {"agree": 1, "disagree": 0}, "mean_difference": -0.05, "mean_absolute_difference_as_percent_of_the_mean_size": 6.3, "mean_absolute_difference_in_changes_between_members_as_percent_of_their_mean_size": 6.5}, "RPBE against rev-vdW-DF2": {"on_each_member's_sign": {"agree": 1, "disagree": 0, "too_close_to_tell": 1}, "on_each_pair's_order": {"agree": 1, "disagree": 0}, "mean_difference": -0.26, "mean_absolute_difference_as_percent_of_the_mean_size": 32.7, "mean_absolute_difference_in_changes_between_members_as_percent_of_their_mean_size": 15.1}}}]}